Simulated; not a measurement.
{"formula": "TiNiAs", "space_group": "P-62m", "property": "plasma frequency and Fermi velocity", "method": {"name": "r²SCAN", "program": "The DFT code and BoltzTraP2 26.3.1", "known_error": "In our tests on 28 metals, its plasma frequencies missed the measured ones by 13% in the median and were mostly too high, most of all in the magnets Fe and FeSn, at 1.7 and 2.6 times the measured."}, "notes": ["BoltzTraP2 interpolated the bands from 189 irreducible k-points. The sums over the Fermi surface are at 300 K, without spin–orbit coupling. The plasma frequency is Drude's, unscreened. All electrons are taken to have one mean free path λ, which isn't calculated. Correlations that make electrons heavier are left out.", "These are the figures of the magnetic order that is given, and can change much with that order.", "The remaining notes are on the crystal's structure and ground state.", "r²SCAN can give a metal moments that are too large, or that the real one lacks, and can choose the wrong order."], "caution": "Some of these results are doubtful; see the notes after them.", "values": {"plasma_frequency_eV": 0.63, "rms_fermi_velocity_1e5_m_per_s": 1.57, "resistivity_times_mean_free_path_1e-16_ohm_m2": 235, "lowest_plasma_frequency_eV": 0.61, "highest_plasma_frequency_eV": 0.67, "resistivity_times_mean_free_path_along_best_axis_1e-16_ohm_m2": 234, "resistivity_times_mean_free_path_along_worst_axis_1e-16_ohm_m2": 236}, "structure": {"cell": {"a": 6.173, "c": 3.737}, "sites": [["Ti", "3f", 0.417, 0, 0], ["Ni", "3g", 0.7494, 0, 0.5], ["As", "1a", 0, 0, 0], ["As", "2d", "1/3", "2/3", 0.5]], "relaxed_in": "r²SCAN", "starting_structure": "a calculated one from the Open Quantum Materials Database"}, "ground_state": {"method": "r²SCAN", "program": "dft", "energy_above_hull_meV_per_atom": 22, "magnetic_order": "antiferromagnetic"}, "notes_on_the_results": {"notes": ["The plasma frequency is 0.61 eV in the ab plane and 0.67 along c, with a root mean square of 0.63. On their own k-mesh, these sums have 0.085 states per eV and atom at the Fermi level.", "The resistivity times λ is 236 × 10⁻¹⁶ Ω m² in the ab plane and 234 along c, with a harmonic mean of 235.", "In this method it has few carriers, whose number rests on a slight overlap of the bands, so these figures are only rough.", "The remaining notes are on the crystal's structure and ground state.", "The crystal lies 22 meV per atom above another structure of this formula, one from the Materials Project in space group Pnma.", "The ground state's bands, in r²SCAN, touch or overlap only slightly, and that functional can close a real gap."]}, "run_times": {"this_property": ["r²SCAN single point with band energies, 5 runs (18 atoms, 448 k-points, spin-polarised): from 35 s (bands at 40 k-points) to 2.4 min (bands at 320 k-points) on 16 vCPUs, summing to 7.5 min.", "BoltzTraP2, band interpolation and Boltzmann transport, 3 runs (18 atoms): from 4 s (16 bands, 40 irreducible k-points) to 5 s (18 bands, 189 irreducible k-points) on 4 vCPUs (AMD EPYC), summing to 13 s.", "Together these used 2.0 vCPU-hours."]}}